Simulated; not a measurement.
{"material": "amorphous B₂Hf₂O₇ on GaN", "family": "amorphous insulators on GaN and silicon carbide", "design": {"channel": "GaN", "host": "Hf", "guest": "B", "share": 0.5, "nitrogen": 0}, "what": "one cell of amorphous B₂Hf₂O₇", "formula": "Hf20B20O70", "method": "Quenched from the melt with the learned potential PET-MAD, which also gave the vibrations, and relaxed with its cell in r²SCAN (our DFT code). The gap with vibrations is from one snapshot, so its difference from the gap at rest is noisy. A gap is at Γ. It passes over one filled level for every 20 anions, and up to as many empty ones that are spread over fewer than ten atoms. The optical permittivity is from r²SCAN in VASP.", "check_against_measurements": {"summary": "Barriers for holes were compared with 18 photoemission values from three groups, mostly of simple oxides on GaN. A change of insulator within one group's values was 0.63 eV off, against 1.03 eV for predicting no change, but among the metal oxides alone it was hardly better than predicting no change. Barriers for electrons failed the same check (1.6 eV off, no better than no change), and oxynitrides, the interface's own dipole and the other properties are unchecked.", "properties": {"barrier for holes": {"bar": "missed, with an error in a change of 0.63 eV, where 0.5 was allowed and predicting no change gives 1.03", "least_change_taken_as_resolved": "0.65 eV"}}, "failed": {"barrier for electrons": "an error in a change of 1.63 eV, against a bar of 0.50 and 1.60 for predicting no change"}}, "known_limit": "Against 12 measured cases on GaN and SiC, ten of this method's conduction edges were within about 0.8 eV, as often high as low. MgO's was about 3 eV too low, and that of an oxide of Al and Ti 1.5 eV too high. So a change in the barrier for electrons between insulators was no better than predicting none.", "caveats": ["By our own rule, a cell is partly crystallised if its cations' strongest Bragg peak is over half a perfect crystal's. Glassy ones have 0.15 to 0.4 of it, and some lie between.", "The hybrid's gaps of these glasses can miss those of real films by about 2 eV either way. Silica's is 9.9 eV against a measured 8.9 (Afanas'ev and Stesmans, 2000), and MgO's barriers on GaN are 2.3 eV for holes and 0.1 for electrons, against a measured 1.2 and 2.8 (Supardan and colleagues, 2019)."], "quench_ps": 14.7, "partly_crystallised": false, "density_g_cm3": 5.459, "optical_permittivity_zz": 2.986, "gap_ev": {"r2scan": 4.991, "hse06": 6.112, "dielectric_dependent_pbe0": 7.679, "dielectric_dependent_pbe0_with_vibrations": 7.083}, "cations": {"B": {"anions_around": 3.1, "median_bond_angstrom": 1.378}, "Hf": {"anions_around": 6.05, "median_bond_angstrom": 2.097}}, "largest_force_left_ev_angstrom": 0.056, "structure_from_learned_potential": {"lattice_angstrom": [[11.479, 0.0, 0.0], [0.0, 11.479, 0.0], [0.0, 0.0, 11.479]], "sites_fractional": [["O", 0.568, 0.3131, 0.2284], ["B", 0.2984, 0.5006, 0.7398], ["O", 0.8023, 0.8815, 0.8663], ["O", 0.0129, 0.8953, 0.8284], ["B", 0.9613, 0.8772, 0.421], ["O", 0.1428, 0.461, 0.2229], ["B", 0.6753, 0.5843, 0.8906], ["O", 0.333, 0.9448, 0.1201], ["O", 0.4052, 0.2479, 0.6686], ["Hf", 0.0324, 0.4781, 0.3591], ["O", 0.5813, 0.767, 0.185], ["Hf", 0.5702, 0.2858, 0.5333], ["O", 0.6676, 0.7234, 0.6258], ["Hf", 0.995, 0.2593, 0.7657], ["O", 0.3573, 0.6471, 0.3045], ["O", 0.1517, 0.8886, 0.0362], ["O", 0.7269, 0.0037, 0.7105], ["Hf", 0.9138, 0.7509, 0.8408], ["B", 0.3325, 0.0595, 0.0935], ["O", 0.2783, 0.47, 0.6194], ["O", 0.7116, 0.0728, 0.9636], ["B", 0.2758, 0.2157, 0.959], ["B", 0.6688, 0.8162, 0.1269], ["O", 0.6839, 0.4051, 0.3911], ["Hf", 0.8142, 0.6746, 0.533], ["O", 0.5395, 0.9504, 0.6855], ["O", 0.5078, 0.7602, 0.7876], ["O", 0.2993, 0.7458, 0.0771], ["B", 0.6627, 0.0096, 0.0526], ["Hf", 0.8789, 0.0366, 0.8225], ["O", 0.8933, 0.7251, 0.6763], ["O", 0.6486, 0.3214, 0.7276], ["Hf", 0.5265, 0.6891, 0.325], ["O", 0.458, 0.0461, 0.3924], ["O", 0.4663, 0.6425, 0.4948], ["Hf", 0.6553, 0.2179, 0.8769], ["O", 0.648, 0.8919, 0.0358], ["Hf", 0.9329, 0.7306, 0.1969], ["O", 0.2745, 0.0966, 0.9895], ["Hf", 0.5496, 0.4425, 0.1007], ["O", 0.6049, 0.1289, 0.5941], ["B", 0.6736, 0.3065, 0.3051], ["Hf", 0.2681, 0.6027, 0.1611], ["O", 0.6012, 0.535, 0.2516], ["O", 0.1393, 0.2329, 0.6681], ["O", 0.2048, 0.837, 0.3756], ["O", 0.0385, 0.6122, 0.8594], ["Hf", 0.2747, 0.278, 0.5459], ["Hf", 0.0905, 0.3882, 0.0602], ["O", 0.3893, 0.4959, 0.1017], ["O", 0.1565, 0.4078, 0.4761], ["O", 0.2206, 0.2891, 0.0308], ["O", 0.7712, 0.2984, 0.2266], ["B", 0.6261, 0.4343, 0.7117], ["O", 0.3556, 0.9187, 0.5311], ["O", 0.2108, 0.504, 0.8161], ["O", 0.6419, 0.5516, 0.996], ["O", 0.4599, 0.8402, 0.3829], ["O", 0.687, 0.6161, 0.411], ["O", 0.0399, 0.1171, 0.8844], ["O", 0.9243, 0.5286, 0.523], ["O", 0.6289, 0.0577, 0.156], ["O", 0.5921, 0.3202, 0.9885], ["B", 0.1236, 0.8054, 0.3029], ["O", 0.9465, 0.338, 0.332], ["O", 0.2066, 0.1415, 0.4746], ["B", 0.2623, 0.8578, 0.0716], ["Hf", 0.4994, 0.6272, 0.6657], ["B", 0.6643, 0.5143, 0.3519], ["O", 0.3338, 0.7264, 0.6508], ["O", 0.6381, 0.5291, 0.7851], ["O", 0.95, 0.321, 0.127], ["O", 0.0115, 0.9475, 0.4952], ["O", 0.8332, 0.2093, 0.8367], ["O", 0.2091, 0.9836, 0.7036], ["B", 0.0522, 0.628, 0.977], ["Hf", 0.1071, 0.0622, 0.5891], ["B", 0.426, 0.9436, 0.4358], ["Hf", 0.5241, 0.1389, 0.262], ["O", 0.4087, 0.5205, 0.7682], ["O", 0.9188, 0.5889, 0.2834], ["O", 0.3877, 0.1413, 0.1552], ["O", 0.1284, 0.5641, 0.0368], ["O", 0.1195, 0.7129, 0.2287], ["O", 0.3144, 0.8957, 0.8726], ["O", 0.8682, 0.804, 0.4354], ["O", 0.6465, 0.2101, 0.3831], ["O", 0.5811, 0.4634, 0.6046], ["B", 0.0888, 0.4996, 0.8036], ["B", 0.6221, 0.0365, 0.659], ["B", 0.2013, 0.5053, 0.5328], ["Hf", 0.1593, 0.977, 0.8861], ["O", 0.955, 0.099, 0.6751], ["O", 0.1841, 0.6106, 0.4844], ["O", 0.9053, 0.3642, 0.6538], ["O", 0.0508, 0.5053, 0.685], ["O", 0.7825, 0.7951, 0.1595], ["O", 0.3201, 0.249, 0.8553], ["B", 0.8866, 0.3161, 0.2298], ["B", 0.4111, 0.2137, 0.7829], ["O", 0.7431, 0.6799, 0.8671], ["O", 0.9698, 0.7017, 0.0229], ["B", 0.9573, 0.4635, 0.6233], ["Hf", 0.6632, 0.8319, 0.7638], ["Hf", 0.3154, 0.7402, 0.473], ["Hf", 0.3728, 0.8838, 0.7169], ["O", 0.5018, 0.1519, 0.8262], ["O", 0.0098, 0.8613, 0.3046], ["O", 0.4225, 0.3, 0.4534], ["O", 0.0421, 0.4, 0.8774]]}, "structure_after_r2scan": {"lattice_angstrom": [[11.183, 0.112, 0.34], [0.112, 11.834, -0.029], [0.34, -0.029, 11.289]], "sites_fractional": [["O", 0.5681, 0.3147, 0.2273], ["B", 0.2994, 0.5019, 0.7436], ["O", 0.7878, 0.8733, 0.8676], ["O", 0.0068, 0.8981, 0.8347], ["B", 0.9574, 0.8953, 0.4172], ["O", 0.1499, 0.4764, 0.2239], ["B", 0.6871, 0.572, 0.8775], ["O", 0.3138, 0.9416, 0.1337], ["O", 0.4041, 0.2408, 0.6615], ["Hf", 0.0404, 0.4892, 0.3687], ["O", 0.5947, 0.7392, 0.1608], ["Hf", 0.5729, 0.278, 0.534], ["O", 0.668, 0.7085, 0.6004], ["Hf", 0.9893, 0.2538, 0.7778], ["O", 0.3575, 0.6563, 0.2977], ["O", 0.1481, 0.8831, 0.0273], ["O", 0.7428, 0.9946, 0.7005], ["Hf", 0.9124, 0.7539, 0.8371], ["B", 0.3092, 0.0554, 0.1177], ["O", 0.2837, 0.4678, 0.623], ["O", 0.7056, 0.0704, 0.9595], ["B", 0.2703, 0.2035, 0.9666], ["B", 0.6707, 0.8233, 0.133], ["O", 0.6801, 0.3989, 0.3904], ["Hf", 0.8252, 0.6731, 0.5102], ["O", 0.5561, 0.945, 0.6612], ["O", 0.5172, 0.7633, 0.7731], ["O", 0.3085, 0.7525, 0.0618], ["B", 0.6508, 0.0212, 0.0602], ["Hf", 0.8687, 0.0316, 0.8325], ["O", 0.8753, 0.7466, 0.6675], ["O", 0.6402, 0.3219, 0.7298], ["Hf", 0.5336, 0.6805, 0.3124], ["O", 0.4803, 0.0322, 0.3987], ["O", 0.4642, 0.632, 0.4866], ["Hf", 0.6407, 0.2132, 0.8728], ["O", 0.6392, 0.9069, 0.0597], ["Hf", 0.9333, 0.752, 0.2159], ["O", 0.2567, 0.0946, 0.0122], ["Hf", 0.5532, 0.4365, 0.0954], ["O", 0.6262, 0.1306, 0.597], ["B", 0.6743, 0.3038, 0.3001], ["Hf", 0.2723, 0.6175, 0.1526], ["O", 0.6054, 0.5244, 0.2473], ["O", 0.1392, 0.2266, 0.668], ["O", 0.1998, 0.8365, 0.3914], ["O", 0.0198, 0.6059, 0.87], ["Hf", 0.2696, 0.2712, 0.5412], ["Hf", 0.1093, 0.4003, 0.0586], ["O", 0.3943, 0.5048, 0.0954], ["O", 0.1622, 0.4077, 0.4791], ["O", 0.2402, 0.294, 0.0344], ["O", 0.7789, 0.3001, 0.2193], ["B", 0.621, 0.4314, 0.7064], ["O", 0.3627, 0.9092, 0.5287], ["O", 0.2063, 0.5055, 0.8238], ["O", 0.6653, 0.5212, 0.9817], ["O", 0.4796, 0.8309, 0.378], ["O", 0.6968, 0.6051, 0.3999], ["O", 0.0317, 0.1147, 0.8948], ["O", 0.9225, 0.5263, 0.5369], ["O", 0.6057, 0.0836, 0.1528], ["O", 0.5587, 0.3069, 0.9868], ["B", 0.1292, 0.8196, 0.3053], ["O", 0.9404, 0.3662, 0.3311], ["O", 0.2111, 0.1387, 0.4677], ["B", 0.2594, 0.8586, 0.0674], ["Hf", 0.5018, 0.6252, 0.6575], ["B", 0.6664, 0.505, 0.3485], ["O", 0.3347, 0.7268, 0.654], ["O", 0.6449, 0.5283, 0.7694], ["O", 0.969, 0.33, 0.1265], ["O", 0.998, 0.9604, 0.4981], ["O", 0.8236, 0.2064, 0.8403], ["O", 0.2042, 0.9756, 0.699], ["B", 0.0388, 0.6324, 0.9863], ["Hf", 0.1069, 0.0596, 0.5882], ["B", 0.4436, 0.9316, 0.434], ["Hf", 0.5008, 0.1548, 0.2797], ["O", 0.4093, 0.5264, 0.7721], ["O", 0.931, 0.6215, 0.3255], ["O", 0.3548, 0.1311, 0.1896], ["O", 0.1244, 0.5762, 0.041], ["O", 0.1261, 0.731, 0.2283], ["O", 0.3282, 0.9225, 0.8693], ["O", 0.8672, 0.8179, 0.4227], ["O", 0.6519, 0.2084, 0.3778], ["O", 0.5719, 0.4534, 0.6002], ["B", 0.0817, 0.497, 0.8116], ["B", 0.6395, 0.0318, 0.6483], ["B", 0.2069, 0.5017, 0.5381], ["Hf", 0.1572, 0.9825, 0.8857], ["O", 0.9554, 0.1012, 0.6848], ["O", 0.1865, 0.6041, 0.4898], ["O", 0.9066, 0.3645, 0.6677], ["O", 0.049, 0.5063, 0.6922], ["O", 0.7818, 0.8202, 0.181], ["O", 0.299, 0.2144, 0.8479], ["B", 0.8933, 0.3293, 0.2278], ["B", 0.4018, 0.197, 0.7749], ["O", 0.7464, 0.6706, 0.8591], ["O", 0.9597, 0.7107, 0.0361], ["B", 0.9552, 0.4623, 0.6358], ["Hf", 0.6801, 0.823, 0.7359], ["Hf", 0.3159, 0.7363, 0.4749], ["Hf", 0.3851, 0.8823, 0.712], ["O", 0.4961, 0.1395, 0.8163], ["O", 0.0194, 0.8867, 0.2994], ["O", 0.4278, 0.273, 0.4382], ["O", 0.0402, 0.3984, 0.8837]]}, "run_times": ["r²SCAN and HSE06 on the channel's crystal in our DFT code (4 atoms): 11 s on 16 vCPUs (Intel Xeon).", "melt, quench and vibrations of the glass with PET-MAD, 6 runs (110 atoms): 899 to 1,088 s each on 4 vCPUs (Intel Xeon).", "r²SCAN relaxation of the glass in our DFT code, 6 runs (110 atoms): 247 to 1,365 s each on 16 vCPUs (AMD EPYC, Intel Xeon).", "levels of the glass in our DFT code, once with HSE06 and twice with dielectric-dependent PBE0, 6 runs (110 atoms): 320 to 625 s each on 16 vCPUs (AMD EPYC, Intel Xeon).", "melt and quench of the insulator on the channel with PET-MAD, 10 runs (298 atoms): 925 to 2,507 s each on 16 vCPUs (AMD EPYC, Intel Xeon).", "r²SCAN relaxation of the stack in our DFT code, 10 runs (388 atoms): 523 to 1,309 s each on 16 vCPUs (AMD EPYC, Intel Xeon)."]}